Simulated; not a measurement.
{"formula": "LaNiPdGa", "space_group": "P-3m1", "property": "optical response and colour of a metal", "method": {"name": "r²SCAN", "program": "dft", "known_error": "In our tests on 21 metals, its reflectance near 633 nm missed the measured one by 4 percentage points in the median, but by 19 to 28 in copper, TiN and AuAl₂, and in an earlier test by 38 in VN."}, "notes": ["The spectrum is that of independent particles, without local fields or spin–orbit coupling. The free electrons' damping isn't calculated, but taken as 0.1 eV. The transitions between bands are smeared by 0.1 eV, and their lifetimes, which would smooth peaks and dips, are left out.", "A reflectance is a flat surface's at normal incidence, and the colour is that of its mirror reflection in daylight. They and ε are means over polarisations. The film is free-standing and has that mean ε, and the sunlight is AM1.5G. The sphere is far smaller than the wavelength, and a value for a range is a mean over photon energy.", "r²SCAN misplaces the f levels of La, so the transitions from or to them are unreliable.", "The lowest plasmon is taken as the first energy at which ε₁ rises through zero with an ε₂ under 2, or under 5 if that zero is sharp. The strongest peak of energy loss can lie far higher. Over 8 eV ε₁ often grazes zero, so the plasmon can be many eV wide, and another zero could have counted. Its energy hasn't been tested against measurement."], "structure": {"cell": {"a": 4.302, "c": 9.733}, "sites": [["La", "2d", "1/3", "2/3", 0.2385], ["Ni", "2d", "1/3", "2/3", 0.9595], ["Pd", "2d", "1/3", "2/3", 0.5679], ["Ga", "1a", 0, 0, 0], ["Ga", "1b", 0, 0, 0.5]], "relaxed_in": "r²SCAN", "starting_structure": "a calculated one from the Open Quantum Materials Database"}, "values": {"unscreened_plasma_energy_of_free_electrons_eV": 4.56, "least_unscreened_plasma_energy_over_polarisations_eV": 3.3, "polarisation_of_plasmon_and_onset": "across c", "lowest_plasmon_eV": 12.35, "interband_onset_eV": null, "reflectance_percent": {"450 nm": 46, "550 nm": 50, "633 nm": 49, "650 nm": 48}, "permittivity_at_633_nm": {"ε1": -0.22, "ε2": 13}, "interband_ε2": {"0.5 eV": 79, "0.75 eV": 38, "1 eV": 23, "1.25 eV": 16, "1.5 eV": 14, "2 eV": 13, "3 eV": 11, "5 eV": 6.5}, "plasmonic_quality_−ε1/ε2_at_633_nm": 0.02, "colour_CIELAB": {"L*": 75, "a*": 0, "b*": 4, "C*": 4}, "sunlight_absorbed_by_an_opaque_piece_percent": 41, "daylight_through_a_10_nm_film_percent": 33, "width_of_hyperbolic_range_eV": 0.0, "absorption_of_a_small_sphere_in_water_um2_per_um3": {"400 to 700 nm": 20, "700 to 1350 nm": 7.0}, "mean_interband_ε2_from_800_to_2500_nm": 29}, "ground_state": {"method": "r²SCAN", "program": "dft", "energy_above_hull_meV_per_atom": 43, "magnetic_order": "none"}, "notes_on_the_results": {"notes": ["The free electrons' plasma energy is 4.56 eV (5.1 across c and 3.3 along c). The plasmon is given for light polarised across c, where the crystal conducts best. That polarisation's ε₁ first rises through zero at 2.57 eV, but with an ε₂ of 11 that is too damped to count as a plasmon. The lowest zero that is sharp, or has little loss, is the plasmon at 12.35 eV.", "For light polarised across c, the ε₂ of the transitions between bands is already over 1 at 0.3 eV, the lowest energy that is looked at, so no onset is given. A clear window, in which it stays under 1 just above the plasmon, is looked for only where the plasmon lies under 5 eV.", "At 633 nm, by axis, ε is −2.8 + 13i across c and 4.9 + 14i along c. Depending on the polarisation, it reflects 51% across c and 44% along c, a contrast of 7 points.", "The absorption of a small sphere of it in water has no strong, clear peak between 0.5 and 5 eV, but rises to 74 μm² per μm³ by 5 eV. The sphere's plasmon needs ε₁ near −3.5 and a small ε₂.", "From 2.71 eV to 3.60 eV, ε₁ is negative for one polarisation and positive for another, and that is the widest of several such stretches. But to count as hyperbolic it has to be larger in size than ε₂ in both, and no such range is 0.05 eV wide. Within that stretch it comes nearest at 3.40 eV, where ε is −2.2 + 8.7i across c and 2.3 + 11i along c."]}, "run_times": {"this_property": ["r²SCAN single point with independent-particle optics (8 atoms, 450 k-points, 152 bands, k·p interpolation between the k-points): 2.8 min on 4 vCPUs (Intel Xeon)."]}}